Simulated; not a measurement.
{"formula": "CaPd2Al", "space_group": "R-3m", "property": "optical response and colour of a metal", "method": {"name": "r²SCAN", "program": "dft", "known_error": "In our tests on 21 metals, its reflectance near 633 nm missed the measured one by 4 percentage points in the median, but by 19 to 28 in copper, TiN and AuAl₂, and in an earlier test by 38 in VN."}, "notes": ["The spectrum is that of independent particles, without local fields or spin–orbit coupling. The free electrons' damping isn't calculated, but taken as 0.1 eV. The transitions between bands are smeared by 0.1 eV, and their lifetimes, which would smooth peaks and dips, are left out.", "The lowest plasmon is taken as the first energy at which ε₁ rises through zero with an ε₂ under 2, or under 5 if that zero is sharp. The strongest peak of energy loss can lie far higher."], "structure": {"cell": {"a": 4.344, "c": 14.629}, "sites": [["Ca", "3a", 0, 0, 0], ["Pd", "6c", 0, 0, 0.2051], ["Al", "3b", 0, 0, 0.5]], "relaxed_in": "r²SCAN", "starting_structure": "a calculated one from the Alexandria database"}, "values": {"unscreened_plasma_energy_of_free_electrons_eV": 6.73, "least_unscreened_plasma_energy_over_polarisations_eV": 5.02, "polarisation_of_plasmon_and_onset": "across c", "lowest_plasmon_eV": 6.88, "interband_onset_eV": null, "reflectance_percent": {"450 nm": 51, "550 nm": 49, "633 nm": 63, "650 nm": 64}, "permittivity_at_633_nm": {"ε1": -4.5, "ε2": 3.2}, "dip_in_reflectance": {"wavelength_nm": 510, "reflectance_percent": 46}, "interband_ε2": {"0.5 eV": 25, "0.75 eV": 10, "1 eV": 4.4, "1.25 eV": 3.0, "1.5 eV": 2.5, "2 eV": 2.9, "3 eV": 5.8, "5 eV": 3.8}, "plasmonic_quality_−ε1/ε2_at_633_nm": 1.4, "colour_CIELAB": {"L*": 77, "a*": 9, "b*": 2, "C*": 9}, "sunlight_absorbed_by_an_opaque_piece_percent": 30, "daylight_through_a_10_nm_film_percent": 48, "width_of_hyperbolic_range_eV": 0.39, "absorption_of_a_small_sphere_in_water_um2_per_um3": {"400 to 700 nm": 31, "700 to 1350 nm": 8.0}, "mean_interband_ε2_from_800_to_2500_nm": 7.5}, "ground_state": {"method": "r²SCAN", "program": "dft", "energy_above_hull_meV_per_atom": 76, "magnetic_order": "none"}, "notes_on_the_results": {"notes": ["A reflectance is a flat surface's at normal incidence, and the colour is that of its mirror reflection in daylight. They and ε are means over polarisations. The film is free-standing, and the sunlight is AM1.5G. The sphere is far smaller than the wavelength, and a value for a range is a mean over photon energy. The dip is the lowest clear local minimum from 390 to 750 nm, and its place is only rough.", "The crystal is so anisotropic that the film is calculated from the whole tensor of ε, and not from its mean. The film's value is the daylight that passes through flat grains which are much wider than the wavelength, averaged over all their orientations, for unpolarised light that falls face on. A single crystal 10 nm thick would pass 45 to 56%, depending on its orientation. A film whose grains are far smaller than its thickness would pass 48%, by Bruggeman's effective medium. We haven't tested either model of the grains against a measured film, and grains of a size between them can give a value outside both.", "The free electrons' plasma energy is 6.73 eV (7.4 across c and 5.0 along c). The plasmon is given for light polarised across c, where the crystal conducts best. With the transitions between bands, the lowest plasmon lies at 6.88 eV, where that polarisation's ε₁ rises through zero and ε₂, with the free electrons' part, is 1.9. By axis, the lowest plasmons are: 6.88 eV across c and 1.64 eV along c.", "Up to 8 eV, the mean ε₂ of the transitions between bands has local peaks of 9.7 at 2.6 eV and 6.5 at 3.8 eV. For light polarised across c, the ε₂ of the transitions between bands is already over 1 at 0.3 eV, the lowest energy that is looked at, so no onset is given. A clear window, in which it stays under 1 just above the plasmon, is looked for only where the plasmon lies under 5 eV.", "At 633 nm, by axis, ε is −9.4 + 2.9i across c and 5.3 + 3.8i along c. Depending on the polarisation, it reflects 84% across c and 21% along c, a contrast of 62 points by the unrounded values.", "Between 0.5 and 5 eV, a small sphere of it in water absorbs with its most prominent peak at 1.47 eV, where its cross-section for each volume is 21 μm² per μm³ and ε is −3.4 + 2.6i for the polarisation that absorbs most. By 5 eV that cross-section has risen further, to 96. The sphere's plasmon needs ε₁ near −3.5 and a small ε₂.", "From 1.82 eV to 2.21 eV the crystal is hyperbolic: ε₁ is negative for one polarisation and positive for another, and in both larger in size than ε₂. The loss matters least at 2.00 eV, where ε is −8.3 + 3.1i across c and 6.0 + 4.2i along c. Its lower end is set by the positive ε₁, and just beyond it ε is 2.8 + 2.9i along c. Its upper end is set by the negative ε₁, and just beyond it ε is −4.7 + 4.9i across c."]}, "run_times": {"this_property": ["r²SCAN single point with independent-particle optics (4 atoms, 700 k-points, 175-point k-mesh for the optics, 65 bands, k·p interpolation between the k-points): 48 s on 4 vCPUs (Intel Xeon)."]}}